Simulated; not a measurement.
{"formula": "NiPtTe2", "space_group": "P3m1", "property": "band gap", "method": {"name": "HSE06, without phonons or spin–orbit coupling", "program": "dft", "known_error": "In our tests HSE06 closed several narrow gaps, of up to 0.3 eV, and an optical one of 0.75 eV. A zero can also be false where the real crystal has a lower symmetry."}, "notes": ["The calculation keeps the crystal's symmetry, so it could miss a gap that needs orbitals or charges to order, or atoms to pair."], "structure": {"cell": {"a": 3.905, "c": 6.789}, "sites": [["Ni", "1a", 0, 0, 0], ["Pt", "1b", "1/3", "2/3", 0.1982], ["Te", "1a", 0, 0, 0.3915], ["Te", "1c", "2/3", "1/3", 0.8498]], "relaxed_in": "r²SCAN+rVV10", "starting_structure": "a calculated one from the Alexandria database"}, "values": {"band_gap_eV": 0.0, "band_gap_with_spin_orbit_eV": null}, "ground_state": {"method": "r²SCAN+rVV10", "program": "dft", "energy_above_hull_meV_per_atom": 119, "band_gap_eV": 0.0, "band_gap_with_spin_orbit_eV": 0.0, "magnetic_order": "none"}, "notes_on_the_results": {"notes": ["HSE06 with spin–orbit coupling wasn't run, since so plain a metal would have no gap with it either.", "The remaining notes are on the crystal's structure and ground state.", "The crystal's relaxation began in space group Cm with 4 atoms in the primitive cell, and ended within 0.03 Å of the higher symmetry of space group P3m1."]}, "run_times": {"this_property": ["HSE06 single point with band energies (4 atoms, 180 k-points, bands at 7 k-points): 47 s on 16 vCPUs (Intel Xeon).", "HSE06 single point (4 atoms, 180 k-points): 11 s on 16 vCPUs (AMD EPYC).", "Together these used 15 vCPU-minutes."]}}